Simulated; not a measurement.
{"formula": "RbNbO3", "space_group": "Amm2", "property": "lattice thermal conductivity", "of": {"temperature_K": 300}, "method": {"name": "the phonons' Boltzmann equation by relaxation times, with three-phonon and isotope scattering, and wave-like tunnelling between branches, on forces from r²SCAN", "program": "The DFT code and phono3py 4.13, with our own scripts for the force constants", "known_error": "In our tests near 300 K, some in PBEsol, crystals that were too anharmonic for this method or had imaginary modes came out at 0.3 to 4 times the measured value."}, "notes": ["An element's sites are numbered in the order in which the structure lists them.", "Wavevectors q are in the reciprocal axes of the conventional cell.", "The remaining notes are on the crystal's structure and ground state.", "The measured crystal that matches it was made under high pressure, and may be only metastable at normal pressure.", "A real form can lie above another if it is made at high pressure or temperature. DFT can also misrank two forms, as r²SCAN puts rutile above anatase, and hcp Co above bcc.", "The gap in r²SCAN is typically 20 to 30% too narrow, by our tests."], "caution": "Some of these results are doubtful; see the notes after them.", "values": {"conductivity_W_per_m_K": null}, "structure": {"cell": {"a": 3.981, "b": 5.865, "c": 5.907}, "sites": [["Rb", "2a", 0, 0, 0], ["Nb", "2b", 0.5, 0, 0.4781], ["O", "2a", 0, 0, 0.5239], ["O", "4e", 0.5, 0.2395, 0.2741]], "relaxed_in": "r²SCAN", "starting_structure": "a measured one from the Crystallography Open Database"}, "ground_state": {"method": "r²SCAN", "program": "dft", "energy_above_hull_meV_per_atom": 28, "magnetic_order": "none"}, "notes_on_the_results": {"notes": ["The conductivity isn't settled, since the fitted force constants give imaginary phonons, among them a long sound wave of 18i cm⁻¹ at q = (0, 0, 2/9) (in the Brillouin zone of Amm2), moving the atoms mostly along b, with 44% of its kinetic energy on Nb, 35% on Rb and 21% on O (14% on O2), so the crystal may be unstable at 0 K in this method, though the error from the fit or the k-points can be as large in a soft mode.", "With the imaginary modes simply left out, phono3py gives 6.8 W/(m K) at 300 K, as a mean over directions, with principal values from 5.2 to 9.5. That is by relaxation times and tunnelling, and without four-phonon scattering. It may be far off, and counts as no value. In our test in DFT, five real crystals with modes of up to 110i cm⁻¹ came out at 0.3 to 1.9 times their measured conductivities.", "A separate calculation of its harmonic spectrum, by frozen waves, found no imaginary mode at its own wavevectors.", "The remaining notes are on the crystal's structure and ground state.", "The crystal lies 28 meV per atom above another structure of this formula, a measured one (COD 1530739) in space group P-1."]}, "run_times": {"this_property": ["Drawing of randomly displaced supercells: 2 s on 4 vCPUs (Intel Xeon).", "r²SCAN single point, 222 runs: from 5 s (20 atoms, 2×2×2 k-mesh) to 39 s (30 atoms, 18 k-points) on 4 vCPUs (Intel Xeon), summing to 58 min.", "r²SCAN DFPT permittivity and Born charges with their ground state (5 atoms, 128 k-points, further k-points of its own for the field's response): 20 s on 4 vCPUs (Intel Xeon).", "phono3py, harmonic phonons, after a fit of force constants to given forces (5 atoms, 2,430 q-points): 36 s on 16 vCPUs (Intel Xeon).", "phono3py, phonon Boltzmann transport by relaxation times with three-phonon scattering, after a fit of force constants to given forces (5 atoms, 2,430 q-points): 3.8 min on 16 vCPUs (Intel Xeon).", "Together these used 5.0 vCPU-hours."]}}